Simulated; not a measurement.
{"formula": "Fe4NiRh", "space_group": "C2/m", "property": "electric field gradients and quadrupole couplings", "method": {"name": "r²SCAN", "program": "our DFT code", "known_error": "In our tests on 74 crystals, none a known magnet or with a U, 83 quadrupole couplings lay typically 10% from the measured ones, but small ones can be far off, and in four salts with nearly degenerate d orbitals Fe's Mössbauer splittings were mostly 1.6 to 3 times too large."}, "notes": ["The gradients are for atoms at rest. Vzz is the tensor's principal value of largest size. A coupling is the size of eQVzz/h, for the isotope's tabulated quadrupole moment Q (Stone, IAEA, INDC(NDS)-0833, 2021). A site's number counts its element's sites in the structure's order.", "The gradient at Ni is less sure than the known error says. In our repeats of gradients over 0.3 × 10²¹ V/m² that passed our other checks, our DFT code's and VASP's sizes differed by over a quarter at 17 of 48 sites of Ni and 12 of 44 of Ir, against 4% of all others.", "The gradients are those of the magnetic state, whose order, uneven filling of the orbitals or slight distortion can give a site a gradient or an asymmetry that the structure's symmetry forbids. Where it makes a site's atoms differ, the largest is given. An NQR line leaves out the hyperfine field of that order, which would split it.", "The remaining notes are on the crystal's structure and ground state.", "r²SCAN puts the magnetic metals Cr, Fe and Co too low in energy beside many of their compounds, so one that has been made can seem unstable, most of all where that element is among its competing phases.", "r²SCAN can give a metal moments that are too large, or that the real one lacks, and can choose the wrong order."], "caution": "Some of these results are doubtful; see the notes after them.", "values": {"sites": {"Fe1": {"Vzz_1e21_V_per_m2": 1.86, "asymmetry": 0.74}, "Fe2": {"Vzz_1e21_V_per_m2": 1.74, "asymmetry": 0.02}, "Ni": {"Vzz_1e21_V_per_m2": 3.49, "asymmetry": 0.13, "Vzz_axis": "along c", "isotope": "61Ni", "quadrupole_coupling_size_MHz": 13.7, "highest_NQR_line_MHz": 6.85}, "Rh": {"Vzz_1e21_V_per_m2": 1.22, "asymmetry": 0.61}}}, "structure": {"cell": {"a": 9.329, "b": 2.933, "c": 5.63, "beta": 107.31}, "sites": [["Fe", "4i", 0.33, 0, 0.6726], ["Fe", "4i", 0.3321, 0, 0.1594], ["Ni", "2a", 0, 0, 0], ["Rh", "2c", 0, 0, 0.5]], "relaxed_in": "r²SCAN", "starting_structure": "a calculated one from the Alexandria database"}, "ground_state": {"method": "r²SCAN", "program": "our DFT code", "energy_above_hull_meV_per_atom": 46, "magnetic_order": "ferromagnetic"}, "notes_on_the_results": {"notes": ["By Löwdin's projections, Ni's d orbitals hold 8.78 electrons, and dxy + dx²−y² − (dxz + dyz)/2 − dz² is +0.12, with z along the axis of Vzz. These counts move charge from anions to cations, so they compare only between sites with like neighbours, and to about 0.03 electron. A positive imbalance makes Vzz more positive, but uneven p orbitals, which aren't counted, often outweigh it.", "At Fe1, Fe2 and Rh, a coarser mesh of k-points may change the gradient by up to a quarter, or by 0.04 × 10²¹ V/m² where it is small.", "The remaining notes are on the crystal's structure and ground state.", "The ground state leaves out spin–orbit coupling, which is strong on Rh, and can change or remove the moments, and with them the order and any gap."]}, "run_times": {"this_property": ["Our DFT code, r²SCAN single point with electric field gradients, 2 runs (6 atoms, spin-polarised): 91 s (2,940 k-points) and 3.2 min (6,075 k-points) on 16 vCPUs (AMD EPYC).", "Our DFT code, r²SCAN single point (6 atoms, 1,152 k-points, spin-polarised): 49 s on 16 vCPUs (AMD EPYC).", "Together these used 89 vCPU-minutes."]}}